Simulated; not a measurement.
{"formula": "Ni5GaAs2", "space_group": "Immm", "property": "plasma frequency and Fermi velocity", "method": {"name": "r²SCAN", "program": "The DFT code and BoltzTraP2 26.3.1", "known_error": "In our tests on 28 metals, its plasma frequencies missed the measured ones by 13% in the median and were mostly too high, most of all in the magnets Fe and FeSn, at 1.7 and 2.6 times the measured."}, "notes": ["BoltzTraP2 interpolated the bands from 903 irreducible k-points. The sums over the Fermi surface are at 300 K, without spin–orbit coupling. The plasma frequency is Drude's, unscreened. All electrons are taken to have one mean free path λ, which isn't calculated. Correlations that make electrons heavier are left out."], "values": {"plasma_frequency_eV": 4.11, "rms_fermi_velocity_1e5_m_per_s": 3.43, "resistivity_times_mean_free_path_1e-16_ohm_m2": 11.2, "lowest_plasma_frequency_eV": 3.29, "highest_plasma_frequency_eV": 4.98, "resistivity_times_mean_free_path_along_best_axis_1e-16_ohm_m2": 8.1, "resistivity_times_mean_free_path_along_worst_axis_1e-16_ohm_m2": 16.5}, "structure": {"cell": {"a": 3.617, "b": 5.02, "c": 11.111}, "sites": [["Ni", "2a", 0, 0, 0], ["Ni", "8l", 0, 0.2513, 0.3841], ["Ga", "2d", 0.5, 0, 0.5], ["As", "4i", 0, 0, 0.2083]], "relaxed_in": "r²SCAN", "starting_structure": "a calculated one from the Alexandria database"}, "ground_state": {"method": "r²SCAN", "program": "dft", "energy_above_hull_meV_per_atom": 42, "magnetic_order": "none"}, "notes_on_the_results": {"notes": ["The plasma frequency is 4.98 eV along a, 3.89 along c and 3.29 along b, with a root mean square of 4.11. On their own k-mesh, these sums have 0.70 states per eV and atom at the Fermi level.", "The resistivity times λ is 8.10 × 10⁻¹⁶ Ω m² along a, 12.1 along c and 16.5 along b, with a harmonic mean of 11.2."]}, "run_times": {"this_property": ["r²SCAN single point with band energies (8 atoms, 480 k-points, bands at 162 k-points): 21 s on 4 vCPUs (AMD EPYC).", "r²SCAN single point with band energies, 4 runs (8 atoms, 480 k-points): from 8 s (bands at 320 k-points) to 24 s (bands at 903 k-points) on 16 vCPUs, summing to 53 s.", "BoltzTraP2, band interpolation and Boltzmann transport, 3 runs (8 atoms, 5 bands): from 5 s (162 irreducible k-points) to 6 s (903 irreducible k-points) on 4 vCPUs (Intel Xeon), summing to 17 s.", "Together these used 17 vCPU-minutes."]}}